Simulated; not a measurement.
{"formula": "LaYCo2Ge4", "space_group": "Amm2", "property": "magnetic ground state among collinear orders", "method": {"name": "r²SCAN", "program": "dft", "known_error": "On metals of V to Ni other than oxides and halides in our tests, it told rightly whether a magnet has a net moment or is an antiferromagnet in 82 of 96, made strong magnets' net moments 14% too large on average, and gave moments to 13 of 22 that have no magnetic order. Its competing phases and elements may have used any of our builds. Put on one zero, their energies agreed within 0.13 meV per atom in nine of ten, but about one magnetic run in fifty ended in another state."}, "notes": ["The moments are spins alone, and a site's is that within a sphere whose radius is about 0.4 of its atom's shortest bond.", "A label such as Co2 counts that element's sites, in the structure's order.", "r²SCAN puts the magnetic metals Cr, Fe and Co too low in energy beside many of their compounds, so one that has been made can seem unstable, most of all where that element is among its competing phases.", "Plain r²SCAN's moments in the antiferromagnetic metals that we tested were about right where the measured ones are large, but 1 to 2 μB too high where those are about 2 μB or less. Plain r²SCAN also gives moments, small or large, to many metals that have no magnetic order."], "caution": "Some of these results are doubtful; see the notes after them.", "values": {"magnetic_order": "antiferromagnetic", "kind_of_order_is_decided_in_this_method": true, "net_moment_μB_per_formula_unit": 0.0, "site_moments_μB": {"Co2": [1.0, -1.0]}, "list_of_orders": [{"order": "the ground state's order (spins opposed in all of the Co2–Co2 pairs at 4.19 Å)", "energy_meV_per_magnetic_atom": -18.1}, {"order": "no moments", "energy_meV_per_magnetic_atom": 0}]}, "structure": {"cell": {"a": 4.171, "b": 4.222, "c": 16.751}, "sites": [["La", "2a", 0, 0, 0], ["Y", "2b", 0.5, 0, 0.22], ["Co", "2a", 0, 0, 0.7908], ["Co", "2b", 0.5, 0, 0.4295], ["Ge", "2a", 0, 0, 0.3565], ["Ge", "2a", 0, 0, 0.6572], ["Ge", "2b", 0.5, 0, 0.5687], ["Ge", "2b", 0.5, 0, 0.856]], "relaxed_in": "r²SCAN", "starting_structure": "a calculated one from the Open Quantum Materials Database"}, "ground_state": {"method": "r²SCAN", "program": "dft", "energy_above_hull_meV_per_atom": 12}, "notes_on_the_results": {"notes": ["By their coarse meshes of k-points, the list's energies can be several meV off.", "Spins are opposed in all of the Co2–Co2 pairs at 4.17 Å and in all at 4.22 Å. The spins form alternating (111) layers, 2.9 Å apart. Only some starts reach its moments, and DFT often gives such a metal moments that the real one lacks, so this one's may not be real.", "This is the lowest state found from nine collinear starts. The list's distances and energies, per magnetic atom, are from rougher runs with fewer k-points, on the structure relaxed from parallel spins. With the two compared states relaxed and with the full k-points, this state lies 31 meV per magnetic atom below the state without moments. The atoms that count as magnetic here are half of the Co."]}}